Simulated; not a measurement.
{"formula": "Ag3SbTe4", "space_group": "C2/m", "property": "surface energy and work function", "of": {"face": "(0 2 1)", "termination": "Te, with Ag3SbTe2 at 0.20 Å beneath it as cut"}, "method": {"name": "r²SCAN+rVV10 on a slab", "program": "dft", "known_error": "In our r²SCAN tests, work functions were 0.2 eV too low on average and up to 0.7 (37 faces of 16 crystals), and five elements' mean surface energies within 21% of measurement; compounds' are untested."}, "notes": ["The surface stress is rough: in our test on one face of a metal, it went from 0.8 to 1.9 N/m with the mesh and the thickness.", "The cut breaks 8.6 Ag–Te (2.79 to 3.19 Å) and 2.9 Sb–Te (3.04 Å) bonds per nm², for the two new faces together.", "The slab is bare and stoichiometric. A learned potential (PET-OMat) chose its cut and starting positions, from which r²SCAN+rVV10 relaxed it. A reconstruction may have been missed, and no other thickness was tried.", "The values leave out spin–orbit coupling."], "caution": "The crystal's structure or ground state is in some doubt; see the notes after the results.", "structure": {"cell": {"a": 11.75, "b": 8.359, "c": 4.264, "beta": 90.61}, "sites": [["Ag", "2a", 0, 0, 0], ["Ag", "4f", 0.25, 0.25, 0.5], ["Sb", "2b", 0, 0.5, 0], ["Te", "4h", 0, 0.2413, 0.5], ["Te", "4i", 0.2449, 0, 0.9336]], "relaxed_in": "r²SCAN+rVV10", "starting_structure": "a calculated one from the Alexandria database", "slab": {"atoms": 32, "thickness_A": 11.9, "surface_cell": {"a": 8.34, "b": 8.41, "gamma": 89.1}}}, "values": {"surface_energy_J_per_m2": 0.46, "work_function_eV": 4.84, "tensile_surface_stress_averaged_over_directions_N_per_m": 0.5, "outer_atoms_move_out_from_slab_middle_A": {"Te": -0.4}}, "ground_state": {"method": "r²SCAN+rVV10", "program": "dft", "energy_above_hull_meV_per_atom": 22, "magnetic_order": "none"}, "notes_on_the_results": {"notes": ["The remaining notes are on the crystal's structure and ground state.", "Learned potentials relaxed some other structures of this formula and put them higher, and DFT didn't calculate them, so one may still be lower."]}, "run_times": {"this_property": ["The learned potential PET-OMat, first guess at the structure, which DFT may not use (8 atoms): 9 s on 4 vCPUs (Intel Xeon).", "The learned potential PET-OMat, screening and relaxations of candidate slabs, 3 runs (at most 112 atoms): from 95 s (1 face) to 5.7 min (13 faces) on 16 vCPUs (AMD EPYC), summing to 10 min.", "r²SCAN+rVV10 relaxation in a fixed cell (32 atoms, 25 k-points, cell with vacuum, 6 steps): 5 s on one H100 GPU.", "r²SCAN+rVV10 single point, 2 runs: 38 s (32 atoms, 49 k-points, cell with vacuum) and 77 s (16 atoms, 490 k-points) on 16 vCPUs (Intel Xeon).", "r²SCAN+rVV10 single point, 2 runs (8 atoms): 65 s (1,078 k-points) and 5.8 min (1,092 k-points) on 4 vCPUs (AMD EPYC).", "r²SCAN+rVV10 relaxation in a fixed cell, 2 runs (cell with vacuum): 59 s (24 atoms, 45 k-points, 5 steps) and 1.7 min (32 atoms, 25 k-points, 9 steps) on 16 vCPUs (AMD EPYC).", "r²SCAN+rVV10 single point, 2 runs (cell with vacuum): 55 s (24 atoms, 91 k-points) and 63 s (32 atoms, 49 k-points) on 16 vCPUs (AMD EPYC).", "Together these used 4.9 vCPU-hours and 5 s of an H100.", "These runs were for 3 cuts of its faces together."]}}